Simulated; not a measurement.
{"property": "formation energy and charge levels of a defect in a 2D semiconductor or insulator", "host": "monolayer GaSe (GaSe type)", "formula": "GaSe", "defect": "the atoms of OH on a site of Se", "symbol": "OH_Se", "series": ["Groups on a site of Se, in monolayer GaSe, with what is put in changing", "Monolayers with OH on the site of an anion, with the host changing"], "method": "Plane-wave PAW DFT in our DFT code, on a free-standing monolayer that repeats only in its plane, with no symmetry and no vibrations. r²SCAN+rVV10 made 94 rough relaxations in a cell of 48 sites at one k-point, from different sites, remade bonds, random moves and net spins, and from the lowest neutral shapes among 120 relaxations in the learned potential PET-MAD and in another. r²SCAN+rVV10 relaxed the lowest few at each charge in the main cell of 144 sites at Γ, and HSE06, which has no dispersion here, relaxed the lowest few of those, and each charge's shape at the next. r²SCAN+rVV10 also tried HSE06's lowest. rev-vdW-DF2 relaxed only r²SCAN+rVV10's lowest, or failing that HSE06's. Each of these three functionals has its own lattice, which is held. Forces were brought under 0.025 eV/Å. The charges from −2 to +2 were tried. The screened hybrid is a single point on HSE06's structure. It is r²SCAN with a share of exact exchange that follows the sheet's calculated screening, from 13% at short range to 100% at long range. Spin–orbit coupling is only in the values that name it, which are single points with any moment along the normal. Each listed charge's lowest state in the main cell was tested by our DFT code's search for lower electronic states. A charged cell is corrected to a lone defect by our own form of the dielectric-slab correction (after Komsa and others, Phys. Rev. X 4, 031044), with r²SCAN+rVV10's static polarisabilities and the far atoms' potentials.", "lab_check_and_known_error": "This kind missed its lab check for levels, sites and ionisation energies, and passed it for the type of doping. The levels were measured by tunnelling in Mo and W dichalcogenides on substrates, while these sheets are free, and are themselves uncertain by 0.1 to 0.35 eV. With spin–orbit shifts added, HSE06's one-electron levels missed 21 measured depths by 0.30 eV on average (14% of the gap, against a mark of 10%), mostly by being shallower, and ordered 87% of clearly different pairs rightly. Its charge transition levels missed 12 by 0.29 eV (15%), the screened hybrid's by 0.27 (14%), and both ordered only 55% rightly. HSE06 had the measured type of doping in 24 of 26 cases, and the site, shape or spin in 10 of 14, some of them measured on thicker crystals, and two hosts' ionisation energies missed by 3% on average. Before doubtful measurements were set aside those were 25 of 29, 10 of 15 and, for three hosts, 6%. No formation energy was checked against a measurement. In r²SCAN+rVV10, and mostly in Mo and W dichalcogenides, a cell about twice as large moved formation energies and levels by 0.02 eV on average (under 1% of the mean energy or gap), though a shallow carrier's can move by 0.2. In that functional VASP repeated 49 formation energies to 0.02 eV on average (0.7% of their mean size), and 99 levels to under 0.01 eV (0.3% of the gap). In 59 cases from across this kind, a search with three times the starts found an HSE06 state that was over 0.1 eV lower (4% of a typical gap) at 10 of 195 charges, by up to 0.85 eV, though at none in a Mo or W dichalcogenide.", "definitions": "A defect counts as named while its guests stay near their sites and no other atom leaves its own by most of a bond. Other defects of the same atoms, such as swaps, weren't searched in full. Charge transition levels are thermodynamic, between the lowest shapes and spins found at each charge, and include the weakly screened energy of charging a sheet in vacuum. Of the band gaps, only the screened hybrid's and G₀W₀'s have that energy too, so a level just beyond another method's edge (a negative depth) can be inside a free sheet's gap. The screened hybrid's depths can be a few tenths of an eV too large, as its gap is mostly wider than G₀W₀'s and lacks spin–orbit coupling. A substrate or a dielectric would narrow the gap, and make donors and acceptors shallower. A carrier spreads over the cell if its mean weight on the outer half of the atoms is over 60% of that on all. A charge that is only such a carrier isn't counted, and a method that doesn't hold a charge has no value for its levels. A defect that is positive at mid-gap acts as a donor, and one that is negative as an acceptor, while a neutral one may still be a deep trap. There two charges are given where a level lies within 0.1 eV, and a neutral defect's spread carrier counts as given up. The screening length is 2π times the in-plane polarisability. One-electron levels are Kohn–Sham eigenvalues above that method's valence band, aligned by the far atoms with no charge correction. They're among the ten bands on either side of the last filled one, less those that spread over the cell. Without spin or spin–orbit coupling each holds two electrons. HSE06's solid reservoirs have r²SCAN+rVV10's cells, which are scaled to its own minimum unless they hold layers, chains or molecules. In a limit that is rich in one of the host's elements, the monolayer sets the other's, and no further compound is considered. A method in which the monolayer is unstable against its elements has no such limits. Heights count from the bent sheet, and nearest atoms are in Å from the defect's middle, with z along the normal. Moments are Hirshfeld's. A small v is a vacancy.", "notes": ["OH_Se(-1) is counted, in r²SCAN+rVV10 and the runs that start from it, with another shape. There: One O lies 0.66 Å inwards and 0.09 Å sideways from a site of Se, with 3 Ga at 1.90 and 1.97 (×2) Å. One H lies 0.45 Å from the sheet's middle plane, bridging two atoms, with 2 Ga at 1.83 Å. Around a taken site of Se, Ga–Ga has closed from 3.75 to 2.91 Å.", "At the charge +2, r²SCAN+rVV10 didn't hold a further hole at the defect.", "In r²SCAN+rVV10 the level to the charge -2 lies well inside the conduction band, and isn't listed."], "host_values": {"lattice_constants_Å": {"HSE06": [3.776], "r²SCAN+rVV10": [3.751], "rev-vdW-DF2": [3.793]}, "bonds_in_HSE06_Å": {"Ga–Ga": [2.46], "Ga–Se": [2.47]}, "band_gap_eV": {"HSE06": 2.85, "screened hybrid": 3.74, "r²SCAN+rVV10": 2.59, "rev-vdW-DF2": 1.86, "r²SCAN+rVV10 with spin–orbit coupling": 2.57, "G₀W₀ from r²SCAN, on HSE06's structure": 3.68}, "valence_band_from_the_vacuum_eV": {"HSE06": -6.31, "screened hybrid": -6.79, "r²SCAN+rVV10": -6.08, "rev-vdW-DF2": -6.02, "r²SCAN+rVV10 with spin–orbit coupling": -6.06}, "static_screening_length_in_r²SCAN+rVV10_Å": 37.5, "carriers_trapped_by_the_perfect_sheet": {"about": "In the same cells and methods, the sheet with no defect was searched for a pair of holes or of electrons that traps itself, from joined atoms and broken bonds, and in HSE06 for a single carrier, from a few distortions. A positive depth means that they are lower trapped than in the band, and a negative one that the state is metastable. No barrier to trapping was calculated, and none of this was checked against a measurement.", "states": [{"carriers": "two electrons", "structure_in_HSE06": "One Ga lies 0.44 Å inwards and 0.91 Å sideways from a site of Ga, with 2 Ga at 2.42 and 2.65 Å and 2 Se at 2.49 Å. From it, that site's other neighbours are 1 Se at 3.48 Å. One Ga lies 0.45 Å inwards and 0.92 Å sideways from a site of Ga, with 2 Ga at 2.42 and 2.65 Å and 2 Se at 2.48 and 2.50 Å. From it, that site's other neighbours are 1 Se at 3.50 Å. Those two sites are 4.51 Å apart.", "transition": "(0/-2)", "below_the_conduction_band_eV": {"HSE06": -0.55, "screened hybrid": -0.11, "r²SCAN+rVV10": -0.57}}, {"carriers": "a hole", "structure_in_HSE06": "No bond is made or broken. The largest moment is 0.08 μB, on Se.", "transition": "(+1/0)", "above_the_valence_band_eV": {"HSE06": -0.27, "screened hybrid": 0.17}}, {"carriers": "two holes", "structure_in_HSE06": "Of the host's atoms, these have drawn apart: Ga–Ga from 2.46 to 4.26 Å.", "transition": "(+2/0)", "above_the_valence_band_eV": {"HSE06": -0.57, "screened hybrid": -0.21, "r²SCAN+rVV10": -0.91}}]}, "formation_energy_eV_per_formula_unit": {"HSE06": -1.42, "r²SCAN+rVV10": -1.26, "rev-vdW-DF2": -1.06}}, "formation_energy_when_neutral_eV": {"from O₂ gas, H₂ gas and solid Se (P3_121)": {"HSE06": -0.18, "r²SCAN+rVV10": -0.41, "rev-vdW-DF2": -0.54}, "on the two limits": "They are lower bounds, since a guest's own compounds with the host's elements may form first, which can raise them by several eV.", "Ga-rich, with O from O₂ gas and H from H₂ gas": {"HSE06": -1.6, "r²SCAN+rVV10": -1.67, "rev-vdW-DF2": -1.6}, "Se-rich, with O from O₂ gas and H from H₂ gas": {"HSE06": -0.18, "r²SCAN+rVV10": -0.41, "rev-vdW-DF2": -0.54}}, "charge_with_the_Fermi_level_at_mid_gap": {"HSE06": "+1", "screened hybrid": "+1", "r²SCAN+rVV10": "+1 or 0", "rev-vdW-DF2": "+1"}, "charges_stable_within_the_gap": {"HSE06": [1, 0, -1], "screened hybrid": [1, 0, -1]}, "charge_transition_levels": [{"transition": "(+1/0)", "from_the_vacuum_eV": {"HSE06": -4.67, "screened hybrid": -4.82, "r²SCAN+rVV10": -4.69, "rev-vdW-DF2": -4.74, "r²SCAN+rVV10 with spin–orbit coupling": -4.69}, "above_the_valence_band_eV": {"HSE06": 1.64, "screened hybrid": 1.98, "r²SCAN+rVV10": 1.39, "rev-vdW-DF2": 1.27, "r²SCAN+rVV10 with spin–orbit coupling": 1.37}, "below_the_conduction_band_eV": {"HSE06": 1.21, "screened hybrid": 1.76, "r²SCAN+rVV10": 1.2, "rev-vdW-DF2": 0.59, "r²SCAN+rVV10 with spin–orbit coupling": 1.2}}, {"transition": "(0/-1)", "caution": "Some of these results are doubtful; see the notes after them.", "from_the_vacuum_eV": {"HSE06": -4.38, "screened hybrid": -4.4, "r²SCAN+rVV10": -4.51, "rev-vdW-DF2": -4.53, "r²SCAN+rVV10 with spin–orbit coupling": -4.51}, "above_the_valence_band_eV": {"HSE06": 1.93, "screened hybrid": 2.39, "r²SCAN+rVV10": 1.57, "rev-vdW-DF2": 1.49, "r²SCAN+rVV10 with spin–orbit coupling": 1.55}, "below_the_conduction_band_eV": {"HSE06": 0.92, "screened hybrid": 1.35, "r²SCAN+rVV10": 1.02, "rev-vdW-DF2": 0.37, "r²SCAN+rVV10 with spin–orbit coupling": 1.02}, "notes_on_the_results": {"caution": ["At the charge -1, r²SCAN+rVV10 has another shape or spin than HSE06, and rev-vdW-DF2 starts from that. In that shape the group has parted."]}}], "agreement_of_the_methods": "HSE06, r²SCAN+rVV10 and rev-vdW-DF2 agree on the sign of the formation energy from the elements, and span 0.36 eV, or 67% of the largest. HSE06, screened hybrid, r²SCAN+rVV10 and rev-vdW-DF2 agree on its charge at mid-gap, though a level lies close to there. From the vacuum, the 4 functionals' (+1/0) levels span 0.15 eV, or 5% of HSE06's gap. From the vacuum, the 4 functionals' (0/-1) levels span 0.15 eV, or 5% of HSE06's gap.", "states": [{"charge": 1, "method": "HSE06", "net_spin_μB": 0, "structure": "One O lies 0.59 Å inwards from a site of Se, with 1 H at 0.97 Å and 3 Ga at 2.21 (×2) and 2.23 Å. One H lies 0.38 Å outwards from a site of Se, with 1 O at 0.97 Å. The sheet bends by 0.1 Å across the cell.", "Bader_charges_e": ["O -1.28", "H +0.59"], "one_electron_levels_in_the_gap_eV": {"HSE06": ["2.32: empty, 55% on Ga, 33% on Se, 7% on O, 6% on H"], "r²SCAN+rVV10 with spin–orbit coupling": ["1.91 (×2): empty"]}, "charge_correction_eV": 0.74, "nearest_atoms": ["O 0.00 0.00 1.65", "H 0.00 0.00 2.62", "Ga 1.83 1.05 1.01", "Ga 0.00 -2.12 1.01", "Ga -1.85 1.06 1.01", "Se 1.82 3.16 2.27", "Se -1.83 -3.16 2.28", "Se -1.83 3.16 2.27", "Se 1.82 -3.17 2.28", "Se 3.65 0.00 2.27", "Se -3.66 0.00 2.27", "Ga 1.84 1.07 -1.45", "Ga 0.00 -2.13 -1.45", "Ga -1.85 1.07 -1.45"], "next_states_found": [{"higher_by_eV": {"HSE06": 0.01}, "net_spin_μB": 0, "structure": "One O lies 0.55 Å inwards and 0.32 Å sideways from a site of Se, with 1 H at 0.97 Å and 2 Ga at 2.05 Å. From it, that site's other neighbours are 1 Ga at 2.87 Å. One H lies 0.42 Å outwards and 0.30 Å sideways from a site of Se, with 1 O at 0.97 Å."}]}, {"charge": 0, "method": "HSE06", "net_spin_μB": 1, "structure": "One O lies 0.41 Å inwards and 0.73 Å sideways from a site of Se, with 1 H at 0.98 Å and 2 Ga at 1.97 Å. From it, that site's other neighbours are 1 Ga at 3.18 Å. One H lies 0.27 Å inwards and 0.24 Å sideways from a site of Se, with 1 O at 0.98 Å.", "largest_moments_μB": ["Ga 0.39", "Ga 0.08", "H 0.08", "O 0.07"], "Bader_charges_e": ["O -1.28", "H +0.52"], "one_electron_levels_in_the_gap_eV": {"HSE06": ["1.09: up, filled, 50% on Ga, 27% on Se, 17% on H, 5% on O", "2.35: down, empty, 52% on Ga, 30% on Se, 14% on H"], "r²SCAN+rVV10 with spin–orbit coupling": ["0.95: filled", "1.92: empty"]}, "nearest_atoms": ["O 0.42 -0.24 1.95", "H -0.42 0.24 2.09", "Ga -0.04 -2.01 1.20", "Ga 1.72 1.04 1.20", "Ga -2.25 1.30 1.15", "Se 1.75 -3.17 2.39", "Se 3.62 0.07 2.39", "Se 1.60 3.24 2.36", "Se -2.01 -3.01 2.36", "Se -2.16 3.42 2.38", "Se -4.05 0.16 2.38", "Ga -0.19 -2.02 -1.25", "Ga 1.66 1.17 -1.25", "Ga 3.63 -2.10 1.22"], "next_states_found": [{"higher_by_eV": {"HSE06": 0.0}, "net_spin_μB": 1, "structure": "One O lies 0.36 Å inwards and 0.68 Å sideways from a site of Se, with 1 H at 0.96 Å and 2 Ga at 1.99 Å. From it, that site's other neighbours are 1 Ga at 3.00 Å. One H lies 0.60 Å outwards and 0.84 Å sideways from a site of Se, with 1 O at 0.96 Å."}]}, {"charge": -1, "method": "HSE06", "net_spin_μB": 0, "structure": "One Ga lies 0.08 Å inwards and 1.16 Å sideways from a site of Ga, with 1 O at 1.96 Å, 2 Ga at 2.48 and 2.51 Å and 1 Se at 2.56 Å. From it, that site's other neighbours are 1 Se at 3.68 Å. One O lies 0.19 Å inwards and 0.88 Å sideways from a site of Se, with 1 H at 0.97 Å and 2 Ga at 1.94 and 1.96 Å. From it, that site's other neighbours are 1 Ga at 3.31 Å. One H lies 0.23 Å beyond the sheet's outer plane of atoms, leaning from its nearest atom, with 1 O at 0.97 Å. Those two sites are 2.46 Å apart. The sheet bends by 0.2 Å across the cell.", "Bader_charges_e": ["Ga +0.73", "O -1.28", "H +0.59"], "one_electron_levels_in_the_gap_eV": {"HSE06": ["0.06: filled, 65% on Se, 35% on Ga", "0.14: filled, 66% on Se, 34% on Ga", "0.75: filled, 60% on Ga, 37% on Se"], "r²SCAN+rVV10 with spin–orbit coupling": ["0.06 (×4): filled", "0.60 (×2): filled"]}, "charge_correction_eV": 0.73, "nearest_atoms": ["Ga -0.48 0.86 1.16", "O -0.52 -0.79 2.20", "H 0.33 -0.91 2.66", "Ga -1.02 -2.43 1.28", "Ga 0.53 0.79 -1.10", "Se 0.47 2.90 2.38", "Se 2.67 -0.37 2.60", "Ga -2.98 1.08 1.02", "Se 0.76 -3.64 2.42", "Ga 2.67 -2.41 1.37", "Ga -1.29 4.16 1.23", "Se -4.80 -0.15 2.27", "Ga 2.43 3.97 1.30", "Se -3.02 -3.44 2.37", "Ga 4.38 0.75 1.38", "Se -3.23 3.15 2.32", "Ga -3.26 0.94 -1.41", "Ga -1.21 -2.32 -1.20"], "next_states_found": [{"higher_by_eV": {"HSE06": 0.05}, "net_spin_μB": 0, "structure": "One O lies 0.66 Å inwards and 0.09 Å sideways from a site of Se, with 3 Ga at 1.91 and 1.97 (×2) Å. One H lies 0.47 Å from the sheet's middle plane, bridging two atoms, with 2 Ga at 1.84 Å. Around a taken site of Se, Ga–Ga has closed from 3.78 to 2.91 Å."}, {"higher_by_eV": {"HSE06": 0.29}, "net_spin_μB": 0, "structure": "One O lies 0.26 Å inwards and 0.92 Å sideways from a site of Se, with 1 H at 1.00 Å and 2 Ga at 1.96 Å. From it, that site's other neighbours are 1 Ga at 3.03 Å. One H lies 0.18 Å inwards and 0.08 Å sideways from a site of Se, with 1 O at 1.00 Å."}]}], "lowest_neutral_shapes_of_the_search": [{"method": "r²SCAN+rVV10, roughly, in the small cell", "above_the_lowest_eV": 0.0, "net_spin_μB": 1, "structure": "One O lies 0.41 Å inwards and 0.72 Å sideways from a site of Se, with 1 H at 0.99 Å and 2 Ga at 1.97 Å. From it, that site's other neighbours are 1 Ga at 3.13 Å. One H lies 0.34 Å inwards and 0.27 Å sideways from a site of Se, with 1 O at 0.99 Å."}, {"method": "r²SCAN+rVV10, roughly, in the small cell", "above_the_lowest_eV": 0.02, "net_spin_μB": 1, "structure": "One O lies 0.33 Å inwards and 0.68 Å sideways from a site of Se, with 1 H at 0.97 Å and 2 Ga at 1.99 Å. From it, that site's other neighbours are 1 Ga at 2.95 Å. One H lies 0.60 Å outwards and 0.92 Å sideways from a site of Se, with 1 O at 0.97 Å."}, {"method": "r²SCAN+rVV10, roughly, in the small cell", "above_the_lowest_eV": 0.07, "net_spin_μB": 1, "structure": "One O lies 0.55 Å inwards and 0.43 Å sideways from a site of Se, with 1 H at 0.97 Å and 2 Ga at 1.99 Å. From it, that site's other neighbours are 1 Ga at 3.58 Å. One H lies 0.41 Å outwards and 0.27 Å sideways from a site of Se, with 1 O at 0.97 Å."}, {"method": "r²SCAN+rVV10, roughly, in the small cell", "above_the_lowest_eV": 0.5, "net_spin_μB": 1, "structure": "One O lies 0.63 Å inwards and 0.07 Å sideways from a site of Se, with 3 Ga at 1.93 and 1.96 (×2) Å. One H lies 0.24 Å from the sheet's middle plane, bridging two atoms, with 2 Ga at 1.91 Å. Around a taken site of Se, Ga–Ga has closed from 3.75 to 2.98 Å."}], "run_times": ["r²SCAN+rVV10 single point in our DFT code (48 atoms): 17 s on 4 vCPUs (AMD EPYC).", "r²SCAN+rVV10 rough relaxations of the search, up to eight in turn, in our DFT code, 17 runs (49 atoms): 99 to 4,821 s each on 4 vCPUs (AMD EPYC, Intel Xeon).", "relaxations with a learned potential, and not DFT (49 atoms): 13 s on one shared H100.", "relaxations with the learned potential PET-MAD, and not DFT (49 atoms): 166 s on 16 vCPUs (AMD EPYC).", "r²SCAN+rVV10 single point in our DFT code, 5 runs (144 to 145 atoms): 81 to 427 s each on 16 vCPUs (AMD EPYC, Intel Xeon).", "r²SCAN+rVV10 relaxation in our DFT code, 13 runs (145 atoms): 193 to 1,664 s each on 16 vCPUs (AMD EPYC, Intel Xeon).", "HSE06 single point in our DFT code (144 atoms): 18 s on one H200.", "HSE06 relaxation in our DFT code, 9 runs (145 atoms): 17 to 51 s each on one H200.", "r²SCAN+rVV10 relaxation in our DFT code, in which at least one calculation stopped for want of memory (145 atoms): 306 s on 16 vCPUs (AMD EPYC).", "r²SCAN+rVV10 relaxation in our DFT code (145 atoms): 25 s on one H100.", "HSE06 search for a lower electronic state in our DFT code, 3 runs (145 atoms): 57 to 75 s each on one H200.", "HSE06 search for a lower electronic state in our DFT code, in which at least one calculation stopped for want of memory, 3 runs (145 atoms): 1,086 to 3,749 s each on 16 vCPUs (AMD EPYC 9755).", "HSE06 search for a lower electronic state in our DFT code, 3 runs (145 atoms): 79 to 80 s each on one H100.", "r²SCAN+rVV10 search for a lower electronic state in our DFT code, in which at least one calculation stopped for want of memory, 2 runs (145 atoms): 356 to 471 s each on 16 vCPUs (Intel Xeon).", "r²SCAN+rVV10 search for a lower electronic state in our DFT code, 2 runs (145 atoms): 15 to 17 s each on one H200.", "screened hybrid single point in our DFT code (144 atoms): 58 s on one H200.", "screened hybrid single point with a search for a lower electronic state in our DFT code, 3 runs (145 atoms): 78 to 160 s each on one H200.", "rev-vdW-DF2 single point in our DFT code (144 atoms): 75 s on 16 vCPUs (AMD EPYC).", "rev-vdW-DF2 relaxation with a search for a lower electronic state in our DFT code, 3 runs (145 atoms): 172 to 675 s each on 16 vCPUs (Intel Xeon).", "r²SCAN+rVV10 spin–orbit single point in our DFT code (144 atoms): 21 s on one H200.", "r²SCAN+rVV10 spin–orbit single point with a search for a lower electronic state in our DFT code, 3 runs (145 atoms): 18 to 50 s each on one H200.", "r²SCAN+rVV10 search for a lower electronic state in our DFT code, 2 runs (145 atoms): 967 to 1,438 s each on 16 vCPUs (Intel Xeon)."]}